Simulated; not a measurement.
{"material": "amorphous Sc₀.₇Hf₀.₃O₁.₄₁N₀.₁₆ on GaN", "family": "amorphous insulators on GaN and silicon carbide", "design": {"channel": "GaN", "host": "Sc", "guest": "Hf", "share": 0.3, "nitrogen": 0.1}, "what": "one cell of amorphous Sc₀.₇Hf₀.₃O₁.₄₁N₀.₁₆", "formula": "Hf12Sc28N6O57", "method": "Quenched from the melt with the learned potential PET-MAD, which also gave the vibrations, and relaxed with its cell in r²SCAN (our DFT code). The gap with vibrations is from one snapshot, so its difference from the gap at rest is noisy. A gap is at Γ. It passes over one filled level for every 20 anions, and up to as many empty ones that are spread over fewer than ten atoms. The optical permittivity is from r²SCAN in VASP.", "check_against_measurements": {"summary": "Barriers for holes were compared with 18 photoemission values from three groups, mostly of simple oxides on GaN. A change of insulator within one group's values was 0.63 eV off, against 1.03 eV for predicting no change, but among the metal oxides alone it was hardly better than predicting no change. Barriers for electrons failed the same check (1.6 eV off, no better than no change), and oxynitrides, the interface's own dipole and the other properties are unchecked.", "properties": {"barrier for holes": {"bar": "missed, with an error in a change of 0.63 eV, where 0.5 was allowed and predicting no change gives 1.03", "least_change_taken_as_resolved": "0.65 eV"}}, "failed": {"barrier for electrons": "an error in a change of 1.63 eV, against a bar of 0.50 and 1.60 for predicting no change"}}, "known_limit": "Against 12 measured cases on GaN and SiC, ten of this method's conduction edges were within about 0.8 eV, as often high as low. MgO's was about 3 eV too low, and that of an oxide of Al and Ti 1.5 eV too high. So a change in the barrier for electrons between insulators was no better than predicting none.", "caveats": ["By our own rule, a cell is partly crystallised if its cations' strongest Bragg peak is over half a perfect crystal's. Glassy ones have 0.15 to 0.4 of it, and some lie between.", "The hybrid's gaps of these glasses can miss those of real films by about 2 eV either way. Silica's is 9.9 eV against a measured 8.9 (Afanas'ev and Stesmans, 2000), and MgO's barriers on GaN are 2.3 eV for holes and 0.1 for electrons, against a measured 1.2 and 2.8 (Supardan and colleagues, 2019)."], "quench_ps": 13.8, "partly_crystallised": false, "gap_ev": {"r2scan": 3.793, "hse06": 4.746, "dielectric_dependent_pbe0": 5.321, "dielectric_dependent_pbe0_with_vibrations": 5.096}, "cations": {"Hf": {"anions_around": 6.167, "median_bond_angstrom": 2.111}, "Sc": {"anions_around": 5.786, "median_bond_angstrom": 2.103}}, "largest_force_left_ev_angstrom": 0.021, "structure_from_learned_potential": {"lattice_angstrom": [[11.089, 0.0, 0.0], [0.0, 11.089, 0.0], [0.0, 0.0, 11.089]], "sites_fractional": [["O", 0.5381, 0.6888, 0.0589], ["O", 0.5319, 0.234, 0.6721], ["O", 0.3992, 0.0472, 0.368], ["Sc", 0.2589, 0.0009, 0.6831], ["O", 0.6783, 0.5531, 0.883], ["O", 0.6517, 0.8992, 0.8779], ["Hf", 0.8002, 0.5011, 0.2545], ["O", 0.2864, 0.7856, 0.1015], ["O", 0.5586, 0.1142, 0.9147], ["Sc", 0.8083, 0.4658, 0.9728], ["O", 0.4216, 0.4438, 0.1619], ["O", 0.3103, 0.4386, 0.7002], ["Sc", 0.8782, 0.7658, 0.2], ["Hf", 0.1806, 0.3309, 0.5935], ["O", 0.2157, 0.3046, 0.2079], ["Hf", 0.3989, 0.7546, 0.9531], ["O", 0.5862, 0.1887, 0.4248], ["Hf", 0.3474, 0.3154, 0.0556], ["O", 0.7711, 0.296, 0.9055], ["Hf", 0.2429, 0.6447, 0.4728], ["Sc", 0.0809, 0.9764, 0.1257], ["Sc", 0.3514, 0.8828, 0.2568], ["Sc", 0.4062, 0.3003, 0.7763], ["N", 0.6873, 0.9499, 0.3388], ["O", 0.8368, 0.2429, 0.3164], ["Sc", 0.9933, 0.0714, 0.6202], ["O", 0.9888, 0.2299, 0.9379], ["O", 0.8325, 0.6347, 0.056], ["Sc", 0.0917, 0.8817, 0.4113], ["O", 0.8708, 0.1282, 0.7444], ["Sc", 0.9788, 0.6861, 0.9439], ["O", 0.0856, 0.6695, 0.7974], ["Sc", 0.5451, 0.5054, 0.0396], ["O", 0.308, 0.272, 0.436], ["Sc", 0.1495, 0.1756, 0.8953], ["N", 0.9452, 0.6153, 0.2823], ["O", 0.1168, 0.3351, 0.7669], ["Sc", 0.9663, 0.5683, 0.464], ["Hf", 0.5376, 0.8873, 0.7278], ["O", 0.9489, 0.908, 0.3041], ["Hf", 0.4442, 0.1549, 0.5248], ["Sc", 0.738, 0.9336, 0.5245], ["Sc", 0.9668, 0.7393, 0.6793], ["Sc", 0.1529, 0.6845, 0.1737], ["O", 0.5614, 0.5566, 0.6079], ["Sc", 0.6774, 0.1881, 0.7736], ["N", 0.4942, 0.944, 0.1322], ["O", 0.4312, 0.9912, 0.6141], ["Sc", 0.397, 0.0475, 0.9944], ["Sc", 0.6562, 0.0059, 0.0271], ["Hf", 0.8527, 0.2061, 0.0555], ["Sc", 0.0896, 0.4242, 0.1364], ["O", 0.3333, 0.7128, 0.6069], ["O", 0.9013, 0.9052, 0.629], ["O", 0.7721, 0.3219, 0.6629], ["O", 0.1418, 0.492, 0.5082], ["O", 0.4682, 0.7786, 0.3436], ["O", 0.8565, 0.6222, 0.6022], ["O", 0.0697, 0.724, 0.5155], ["O", 0.3325, 0.1977, 0.9044], ["O", 0.8195, 0.0504, 0.959], ["N", 0.531, 0.7181, 0.8082], ["O", 0.1114, 0.0507, 0.7705], ["O", 0.1848, 0.9906, 0.2729], ["O", 0.1458, 0.9901, 0.541], ["O", 0.9606, 0.1018, 0.16], ["Sc", 0.5488, 0.6546, 0.4487], ["O", 0.3925, 0.5518, 0.4209], ["O", 0.6791, 0.6408, 0.3072], ["Sc", 0.694, 0.6276, 0.6961], ["Sc", 0.1575, 0.5065, 0.8577], ["O", 0.1019, 0.5772, 0.0341], ["O", 0.675, 0.0111, 0.6818], ["O", 0.3174, 0.6149, 0.8842], ["O", 0.7093, 0.1268, 0.159], ["O", 0.1898, 0.3707, 0.9884], ["O", 0.8302, 0.4481, 0.4253], ["O", 0.6316, 0.7896, 0.5868], ["O", 0.9467, 0.4773, 0.8567], ["O", 0.4604, 0.3917, 0.9279], ["O", 0.6854, 0.442, 0.1202], ["Hf", 0.6978, 0.7311, 0.9458], ["Sc", 0.414, 0.5968, 0.7164], ["O", 0.7365, 0.8404, 0.0989], ["O", 0.2926, 0.1872, 0.6539], ["O", 0.2167, 0.7686, 0.3388], ["N", 0.8455, 0.7619, 0.8314], ["Sc", 0.6044, 0.8103, 0.2268], ["O", 0.8523, 0.0834, 0.4841], ["Sc", 0.5576, 0.0876, 0.2736], ["Hf", 0.8339, 0.0635, 0.2981], ["Sc", 0.8187, 0.954, 0.8029], ["Hf", 0.9273, 0.3089, 0.773], ["N", 0.0046, 0.2672, 0.5721], ["O", 0.0222, 0.8036, 0.0887], ["O", 0.2024, 0.0559, 0.0274], ["O", 0.4057, 0.1726, 0.1548], ["Hf", 0.8364, 0.2767, 0.495], ["O", 0.1894, 0.5327, 0.2642], ["O", 0.3781, 0.9145, 0.8511], ["Sc", 0.3238, 0.4267, 0.3133], ["Sc", 0.2716, 0.1507, 0.287], ["O", 0.9107, 0.3864, 0.1232]]}, "structure_after_r2scan": {"lattice_angstrom": [[11.051, -0.131, -0.268], [-0.131, 11.438, -0.233], [-0.268, -0.233, 10.686]], "sites_fractional": [["O", 0.5452, 0.6991, 0.0676], ["O", 0.5386, 0.2389, 0.6843], ["O", 0.4014, 0.045, 0.3663], ["Sc", 0.2607, 0.0244, 0.713], ["O", 0.6402, 0.5527, 0.858], ["O", 0.6593, 0.8953, 0.8557], ["Hf", 0.7978, 0.5271, 0.244], ["O", 0.2661, 0.7802, 0.1102], ["O", 0.5453, 0.1008, 0.9107], ["Sc", 0.7529, 0.4586, 0.9724], ["O", 0.3979, 0.4492, 0.1835], ["O", 0.3301, 0.4434, 0.7237], ["Sc", 0.8755, 0.7685, 0.1863], ["Hf", 0.1858, 0.338, 0.6015], ["O", 0.2066, 0.2898, 0.1996], ["Hf", 0.3967, 0.7785, 0.9735], ["O", 0.5911, 0.1865, 0.4313], ["Hf", 0.3534, 0.3104, 0.0717], ["O", 0.76, 0.2927, 0.9058], ["Hf", 0.2685, 0.657, 0.4963], ["Sc", 0.0792, 0.9532, 0.1319], ["Sc", 0.3457, 0.8756, 0.2643], ["Sc", 0.4102, 0.2958, 0.7913], ["N", 0.6864, 0.9546, 0.3279], ["O", 0.871, 0.2263, 0.2817], ["Sc", 0.9947, 0.0803, 0.618], ["O", 0.991, 0.2656, 0.9628], ["O", 0.8113, 0.6288, 0.053], ["Sc", 0.0961, 0.8724, 0.423], ["O", 0.8666, 0.1529, 0.7279], ["Sc", 0.9625, 0.6521, 0.9315], ["O", 0.0888, 0.6544, 0.7982], ["Sc", 0.4984, 0.5286, 0.0606], ["O", 0.3144, 0.2676, 0.433], ["Sc", 0.1398, 0.1738, 0.9384], ["N", 0.9519, 0.6381, 0.2818], ["O", 0.0962, 0.383, 0.7566], ["Sc", 0.9982, 0.5633, 0.4481], ["Hf", 0.5273, 0.8756, 0.6999], ["O", 0.9538, 0.9069, 0.2976], ["Hf", 0.4442, 0.1586, 0.5278], ["Sc", 0.7374, 0.9412, 0.5164], ["Sc", 0.9739, 0.741, 0.6774], ["Sc", 0.1357, 0.6673, 0.1808], ["O", 0.5955, 0.5628, 0.6062], ["Sc", 0.6726, 0.1621, 0.791], ["N", 0.4797, 0.9266, 0.1126], ["O", 0.4201, 0.0045, 0.6244], ["Sc", 0.3902, 0.0477, 0.9977], ["Sc", 0.6526, 0.9977, 0.0164], ["Hf", 0.8473, 0.2131, 0.0695], ["Sc", 0.0777, 0.4055, 0.1109], ["O", 0.3923, 0.7247, 0.6134], ["O", 0.903, 0.9087, 0.6238], ["O", 0.8017, 0.3648, 0.6327], ["O", 0.1757, 0.491, 0.5054], ["O", 0.471, 0.7797, 0.34], ["O", 0.8848, 0.6112, 0.5857], ["O", 0.0918, 0.7204, 0.5299], ["O", 0.3194, 0.1876, 0.9065], ["O", 0.7957, 0.0719, 0.934], ["N", 0.5127, 0.7442, 0.8273], ["O", 0.1007, 0.0775, 0.7869], ["O", 0.1816, 0.9784, 0.2913], ["O", 0.1446, 0.9813, 0.5639], ["O", 0.9526, 0.0733, 0.1248], ["Sc", 0.5563, 0.6631, 0.455], ["O", 0.3929, 0.5598, 0.418], ["O", 0.686, 0.6598, 0.312], ["Sc", 0.7591, 0.533, 0.6832], ["Sc", 0.1961, 0.5182, 0.8641], ["O", 0.0942, 0.5589, 0.0257], ["O", 0.6712, 0.0113, 0.6733], ["O", 0.3542, 0.6016, 0.9304], ["O", 0.7028, 0.1226, 0.154], ["O", 0.2056, 0.3686, 0.9788], ["O", 0.8587, 0.4413, 0.3936], ["O", 0.6246, 0.8071, 0.5643], ["O", 0.8813, 0.4902, 0.8416], ["O", 0.4713, 0.3774, 0.954], ["O", 0.6546, 0.4658, 0.1282], ["Hf", 0.686, 0.7308, 0.9268], ["Sc", 0.4743, 0.587, 0.7448], ["O", 0.7359, 0.8481, 0.0874], ["O", 0.2929, 0.201, 0.6582], ["O", 0.2235, 0.7599, 0.3512], ["N", 0.8481, 0.758, 0.8253], ["Sc", 0.6031, 0.8084, 0.2233], ["O", 0.8551, 0.0879, 0.4704], ["Sc", 0.5584, 0.0873, 0.2763], ["Hf", 0.8391, 0.0479, 0.2825], ["Sc", 0.82, 0.9455, 0.7956], ["Hf", 0.9233, 0.3209, 0.7768], ["N", 0.0235, 0.2576, 0.5487], ["O", 0.0178, 0.786, 0.0795], ["O", 0.2049, 0.0605, 0.0655], ["O", 0.4164, 0.1705, 0.1625], ["Hf", 0.8583, 0.2766, 0.4678], ["O", 0.1538, 0.5107, 0.2603], ["O", 0.3393, 0.9198, 0.8599], ["Sc", 0.2936, 0.4254, 0.3342], ["Sc", 0.2679, 0.1399, 0.2751], ["O", 0.884, 0.4008, 0.1186]]}, "run_times": ["r²SCAN and HSE06 on the channel's crystal in our DFT code (4 atoms): 11 s on 16 vCPUs (Intel Xeon).", "melt, quench and vibrations of the glass with PET-MAD, 6 runs (103 atoms): 2,882 to 3,126 s each on 4 vCPUs (AMD EPYC).", "r²SCAN relaxation of the glass in our DFT code, 6 runs (103 atoms): 151 to 494 s each on 16 vCPUs (AMD EPYC, Intel Xeon).", "levels of the glass in our DFT code, once with HSE06 and twice with dielectric-dependent PBE0, 6 runs (103 atoms): 310 to 1,137 s each on 16 vCPUs (AMD EPYC, Intel Xeon).", "melt and quench of the insulator on the channel with PET-MAD, 10 runs (287 atoms): 1,203 to 3,699 s each on 16 vCPUs (AMD EPYC).", "r²SCAN relaxation of the stack in our DFT code, 10 runs (377 atoms): 446 to 960 s each on 16 vCPUs (AMD EPYC, Intel Xeon)."]}